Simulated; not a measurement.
{"formula": "Ni12IrZn3", "space_group": "P4/mmm", "property": "Mössbauer parameters", "of": {"nucleus": "193Ir"}, "method": {"name": "r²SCAN", "program": "dft", "known_error": "These runs use the DFT code's usual PAW data, as the ground state did."}, "notes": ["The hyperfine field rests on the calculated magnetic order, leaves out its orbital and dipolar parts, which can be as large, and isn't given as a value. It has hardly been tested at this nucleus, and may be several times off.", "Spin–orbit coupling is left out, which can move the gradients at and beside Ir. In our tests it moved some heavy elements' by next to nothing, and Bi's in Bi₂Se₃ by over half.", "The gradients are those of the magnetic state, whose order, uneven filling of the orbitals or slight distortion can give a site a gradient or an asymmetry that the structure's symmetry forbids.", "The remaining notes are on the crystal's structure and ground state.", "The magnetic orders were compared without spin–orbit coupling, which is strong on Ir, and can change which is lowest.", "r²SCAN can give a metal moments that are too large, or that the real one lacks, and can choose the wrong order."], "values": {"sites": {"Ir": {"isomer_shift_mm_per_s": 0.86, "quadrupole_splitting_mm_per_s": -0.44, "Vzz_1e21_V_per_m2": -2.88, "asymmetry": 0, "Vzz_axis": "along c", "contact_hyperfine_field_T": null}}}, "structure": {"cell": {"a": 3.563, "c": 14.061}, "sites": [["Ni", "1a", 0, 0, 0], ["Ni", "1b", 0, 0, 0.5], ["Ni", "2g", 0, 0, 0.2514], ["Ni", "4i", 0, 0.5, 0.1272], ["Ni", "4i", 0, 0.5, 0.376], ["Ir", "1c", 0.5, 0.5, 0], ["Zn", "1d", 0.5, 0.5, 0.5], ["Zn", "2h", 0.5, 0.5, 0.2537]], "relaxed_in": "r²SCAN", "starting_structure": "a calculated one from the Alexandria database"}, "ground_state": {"method": "r²SCAN", "program": "dft", "energy_above_hull_meV_per_atom": 15, "magnetic_order": "ferromagnetic"}, "notes_on_the_results": {"notes": ["The parameters are for atoms at rest. Velocities are for the γ ray of 73 keV. The splitting has the sign of eQVzz, for the ground level's tabulated quadrupole moment Q of +751 mb (Stone, IAEA, INDC(NDS)-0833, 2021).", "At Ir, a coarser mesh of k-points changes the quadrupole splitting by 0.04 mm/s.", "At Ir the calculation gives a contact hyperfine field of −53.4 T, counted as positive along the crystal's net spin moment.", "By Löwdin's projections in the DFT code, Ir's d orbitals hold 8.10 electrons, and dxy + dx²−y² − (dxz + dyz)/2 − dz² is −0.02, with z along the axis of Vzz. These counts move charge from anions to cations, so they compare only between sites with like neighbours, and to about 0.03 electron. A positive imbalance makes Vzz more positive, but uneven p orbitals, which aren't counted, often outweigh it.", "The isomer shift is against Ir metal, from the density at the nucleus by a straight line that is fitted to the measured shifts of 7 sites. So few sites make the known error itself unsure, and five of them are complex ions, which we calculated in salts of our own choice."]}, "run_times": {"this_property": ["r²SCAN single point with electric field gradients (16 atoms, 1,014 k-points, spin-polarised): 64 s on 16 vCPUs (Intel Xeon).", "r²SCAN single point with electric field gradients on a coarser k-mesh as a check (16 atoms, 484 k-points, spin-polarised): 1.7 min on 4 vCPUs (Intel Xeon).", "r²SCAN single point (16 atoms, 1,176 k-points, spin-polarised): 86 s on 16 vCPUs (AMD EPYC).", "Together these used 47 vCPU-minutes."]}}